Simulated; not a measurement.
{"formula": "YBi(PO4)2", "space_group": "I-4m2", "property": "point defect", "of": {"defect": "O vacancy", "site": ["O", "8i", 0.3247, 0, 0.0966]}, "method": {"name": "r²SCAN supercell at one k-point, searched from several starting structures in PBEsol, corrected for its size, and set against HSE06's band edges", "program": "VASP 6.6.1, with our DFT code for the band edges and the permittivity, and pydefect 0.10.1 for the correction", "known_error": "Seven anion vacancies' levels were 0.6 eV from measured ones on average; formation energies were 0.5 eV off for Schottky and Frenkel pairs, nearly all in halides, and a like calculation of neutral oxygen vacancies was 0.8 eV off."}, "notes": ["The remaining notes are on the crystal's structure and ground state.", "With spin–orbit coupling a gap in r²SCAN is usually too narrow, so it needn't be nearer the real one than the gap without."], "caution": "Some of these results are doubtful; see the notes after them.", "values": {"host_band_gap_eV": 6.24, "stable_charges": [2, 0, -1, -2], "further_charges_may_be_stable": true, "transition_levels": [{"charges": "+2/0", "above_valence_band_eV": 2.71, "below_conduction_band_eV": 3.53}, {"charges": "0/-1", "above_valence_band_eV": 5.0, "below_conduction_band_eV": 1.24}, {"charges": "-1/-2", "above_valence_band_eV": 5.39, "below_conduction_band_eV": 0.86}], "formation_energy_with_fermi_level_at_valence_band_top_eV": {"+2": -3.48, "+1": -0.23, "0": 1.95, "-1": 6.95, "-2": 12.34}, "formation_energy_with_fermi_level_in_mid_gap_eV": 1.95, "growth_for_these_energies": {"favours_the_defect": "most", "chemical_potentials_from_elements_at_0_K_eV": {"O": -3.07}, "in_equilibrium_with": ["the phases into which the crystal would decompose, in its place", "elemental Bi", "solid BiPO₄ from the Materials Project", "solid Bi₂P₄O₁₃ from the Materials Project"]}, "opposite_growth": {"chemical_potentials_from_elements_at_0_K_eV": {"O": -1.1}, "in_equilibrium_with": ["the phases into which the crystal would decompose, in its place", "O₂ gas at 1000 K and 1 bar"], "adds_to_formation_energy_eV": 1.97}, "unpaired_electrons": {"+2": 0, "0": 0, "-1": 1, "-2": 0}, "capture_of_a_carrier": {"charge_before": -1, "captures": "hole", "zero_phonon_line_eV": 5.0, "relaxation_energy_eV": 1.36, "mean_phonon_energy_meV": 53, "huang_rhys_factor": 25.9, "classical_barrier_to_nonradiative_capture_eV": 2.44, "emission_peak_if_radiative_eV": 3.64, "emission_width_at_300_K_eV": 0.72}}, "structure": {"cell": {"a": 7.015, "c": 6.11}, "sites": [["Y", "2a", 0, 0, 0], ["Bi", "2c", 0, 0.5, 0.25], ["P", "2b", 0, 0, 0.5], ["P", "2d", 0, 0.5, 0.75], ["O", "8i", 0.1696, 0, 0.6606], ["O", "8i", 0.3247, 0, 0.0966]], "relaxed_in": "r²SCAN", "starting_structure": "a calculated one, made by putting other elements into a structure from the Materials Project or the Crystallography Open Database and relaxing it with the learned potential PET-OMat"}, "ground_state": {"method": "r²SCAN", "program": "our DFT code", "energy_above_hull_meV_per_atom": 22, "magnetic_order": "none"}, "notes_on_the_results": {"notes": ["Charges from +2 to −4 were calculated, in a supercell of 72 atoms whose images lie 9.9 Å apart. There, at one mean-value k-point, away from Γ, VASP relaxed 15 defect structures with PBEsol, and then, with r²SCAN, the best at each charge that the defect held. A relaxation stops, often at its first step in the second functional, once it is predicted to gain under 4 meV more in the first or 8 meV in the second, and that gain is counted. One that runs out of steps may have up to 50 meV left. The size correction (after Kumagai and Oba) uses a static permittivity of 13.4 to 16.6 by axis. Of two sites it is on the one that is lowest at a charge of +2, by 0.28 eV in PBEsol. Its other charges were started only there, and on another site its levels may differ.", "Aligned by the mean electrostatic potential, HSE06's valence-band top lies 0.58 eV below r²SCAN's, and its conduction-band bottom 0.23 eV above r²SCAN's, whose gap is 5.43 eV with the supercell's settings. These values leave out spin–orbit coupling, which narrows the ground state's gap by 1.26 eV. Unless it is said below, a deep level stays put while those edges move, so its depth changes by that edge's shift.", "The level (+2/0) takes more than one electron at once (negative U), and there the charge +1 lies 0.53 eV higher.", "At a charge of +2, one P atom nearby moves 1.0 Å away from the site, and then has 4 O at 1.51 to 1.67 Å. At a charge of 0, its nearest P (at first 1.55 Å away) moves about 0.1 Å inwards. At a charge of −1, with one unpaired electron and 54% of the atoms' spin on one Bi, its nearest P (at first 1.55 Å away) moves by under 0.05 Å on average. At a charge of −2, its nearest P (at first 1.55 Å away) moves about 0.05 Å outwards. At a charge of −3, with one unpaired electron and 67% of the atoms' spin on one Y and one Bi, its nearest P (at first 1.55 Å away) moves about 0.25 Å inwards.", "These energies put the crystal 22 meV per atom above its competing phases of other formulas, which is within the functional's error, so it is taken as level with them, which narrows the chemical potentials' range or fixes them.", "At a charge of −1 the defect can capture a hole from the valence-band top, which frees 5.00 eV. The atoms then move, by 5.8 amu^½ Å in mass-weighted distance, and give 1.36 eV to phonons, so the emission peaks at 3.64 eV. Of that relaxation, 0.41 eV is the correction for the cell's size, mostly for the ions' polarisation beyond it. The motion and its forces are only those within the cell. By the forces that set off that motion, the phonons' mean energy is 53 meV, and so the Huang–Rhys factor is 26. That makes the band 0.63 eV wide at half its height in the cold, and 0.72 eV at 300 K. The two states' parabolas cross 2.4 eV up, which is the classical barrier to capture without light. Any error in HSE06's gap passes into these energies. Stiff modes rule the phonons' mean energy, so the Huang–Rhys factor is a lower bound. The hole is taken from its band's edge, though by this method it first traps itself in this crystal, by 0.34 eV, which would lower the zero-phonon line by as much. In our tests in GaN, this method's emission peaks were 0.15 to 0.9 eV too low.", "At a charge of −3 or −4 the defect has more electrons than its kind usually holds. The extra electrons may be trapped on the host's atoms beside it, and no run shows whether they would be lower if trapped far away.", "A charge more negative than −2 would be unusual for this defect, and isn't counted. Whether a charge more negative than −2 is stable isn't known, since that turns on an energy that this method can't give.", "These numbers aren't settled, and are only for information. With the Fermi level at the valence-band top, the formation energy came out at 18.41 eV at a charge of −3 and 24.54 eV at −4. Counted from the valence-band top, the runs put the level (−2/−3) at 6.08 eV and the level (−3/−4) at 6.13 eV.", "O₂ is taken as no richer than at 1000 K and 1 bar, and all else is at 0 K. With the Fermi level less than 1.74 eV above the valence-band top, or less than 0.08 eV below the conduction-band bottom, its energy is below zero, so it would form until it had pushed the Fermi level back.", "By this method, the last electron at a charge of −2 is bound hardly more deeply, if at all, than one that traps itself in the perfect crystal, which gains 0.95 eV with its self-interaction avoided. So it may belong or pass to the host, and that charge may not be stable. Only the nearest neighbours are listed, so longer bonds may be left out. In such a compound of Bi, HSE06's gap may be too wide as well as too narrow, and the levels' depths err with it. The edges' error also passes into the formation energies of charged states, and of those with a shallow or localised carrier.", "The remaining notes are on the crystal's structure and ground state.", "Without spin–orbit coupling, a wide gap in r²SCAN of an oxide of Bi is typically within about 10% of the measured edge of absorption."]}, "run_times": {"this_property": ["Our DFT code, r²SCAN single point (12 atoms, 4×4×4 k-mesh): 8 s on 4 vCPUs (AMD EPYC).", "Our DFT code, HSE06 single point with band energies (12 atoms, 32 k-points, bands at 2 k-points): 12 s on 16 vCPUs (AMD EPYC).", "Our DFT code, r²SCAN single point with band energies (12 atoms, 5×5×5 k-mesh, bands at 4 k-points): 9 s on 4 vCPUs (Intel Xeon).", "Our DFT code, r²SCAN DFPT Γ-point phonons, permittivity and Born charges with their ground state (12 atoms, 4×4×4 k-mesh, further k-points of its own for the field's response): 21 s on 16 vCPUs (AMD EPYC).", "pydefect, finite-size charge corrections, 20 runs: 1 to 3 s each on 4 vCPUs, summing to 43 s.", "Its runs, timed or not, include those on the perfect crystal, and any on an element, but not those behind its hull of competing phases."]}}